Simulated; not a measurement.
{"molecule": "Mo(CO)(PF3)", "what": "How carbonyl(trifluorophosphine)molybdenum ionises, takes up an electron and breaks into ions, in the gas", "formula": "CF3MoOP", "ligands": {"CO": "carbonyl", "PF3": "trifluorophosphine"}, "about": "Each species is calculated as one molecule in vacuum, in its lowest form found. Molecules are chosen to fill series, and some have never been made.", "series": ["The ions of M(CO)(PF3), in the gas", "The ions of Mo(CO)L (L neutral), in the gas", "The ions of Mo(CO)ₙ(PF3), in the gas", "The ions of Mo(CO)₂₋ₙ(PF3)ₙ, in the gas", "Ions by the loss of CO from M(CO)(PF3), in the gas", "Ions by the loss of CO from Mo(CO)L (L neutral), in the gas", "Ions by the loss of CO from Mo(CO)ₙ(PF3), in the gas", "Ions by the loss of PF3 from M(CO)(PF3), in the gas", "Ions by the loss of L from Mo(CO)L (L neutral), in the gas", "Ions by the loss of PF3 from Mo(CO)ₙ(PF3), in the gas"], "method": {"program": "PySCF 2.15.1, with density fitting. Our own code converges most of its orbitals, by direct minimisation, moves the atoms, and does some of its sums in a faster order.", "structures": "Relaxed in ωB97X-D3(BJ) and def2-TZVP (def2-SVP on C and H past 12 atoms), with core potentials beyond Kr, and with diffuse s and p functions for an anion. Differences of its forces gave the harmonic vibrations. Hirshfeld's charges and spins rest on spherical, spin-restricted Hartree–Fock atoms in their ground configurations, with fractional fillings.", "search": "A neutral's shapes, conformers and spins were searched with the learned potential OrbMol-v2, and then with DFT. Each ion was relaxed in its likely spins, first in def2-SVP, from the neutral's structure, from forms that the potential proposed and, with up to 8 atoms, from stretched and bent ones. It's the lowest form that any start reached, even if its bonds changed. Other isomers weren't searched for, and may lie lower.", "energies": "Differences of single points on those structures, with all electrons and scalar relativity (X2C), in x2c-TZVPPall with diffuse s, p and d functions (on H, x2c-TZVPall with a diffuse s). Each electronic state is the lowest found in ωB97X-D3(BJ), and the other methods start from it. Open shells are unrestricted, and so is a singlet where that was found to lower it. The main method is ωB97M-V, whose VV10 term is added after convergence, and B2GP-PLYP is a double hybrid. Each species has the spin that is lowest in ωB97M-V, unless all three other functionals put another lower. PBE0, and r²SCAN more so, tend to spread a hole or an extra electron too widely, which makes such ions too stable. An anion counts only if it holds its electron, in ωB97M-V and at its own structure, since the energy of one that doesn't depends on the basis.", "CCSD(T)": "On BHandHLYP's determinant of the same state, in x2c-QZVPPall with diffuse s to f functions (on H, x2c-TZVPPall with diffuse s and p). The empty orbitals are cut to the natural ones with fillings over about 10⁻⁴, and MP2 adds the rest. The valence is correlated, with the outer core of groups 1 to 12 and the filled d shell of groups 13 and 14. It isn't extrapolated to a complete basis.", "shared_terms": "Every method's value includes the same spin–orbit shift, from two-component X2C with Boettger's screening, in a split-valence basis, with 30% exact and 70% non-collinear Slater exchange, whose spin part is scaled where a transition metal's spin would otherwise change. In tests that scaling itself lowered a state by up to 0.14 eV (2% of an ionisation energy), and which states had it isn't recorded. The shift can also miss much of a degenerate level's lowering, which matters most in small radicals of heavy metals. Adiabatic values and thresholds are for 0 K, with the same unscaled zero-point energies. Vertical ones have none. An affinity is positive where the anion lies below the neutral.", "neutrals_whose_search_was_refined_in_PBE0-D3(BJ)_in_dft": ["CO", "PF3"]}, "checks_against_measurements": ["On 24 measured vertical ionisation energies of transition metals' compounds (d⁰ and d¹⁰ halides and oxides, metallocenes and two carbonyls), ωB97M-V is off by a mean of 0.22 eV (2.3%), which passes the limit of 5% that was set beforehand, as do its trends. It had no case like this one, so this counts as unchecked.", "On 23 measured adiabatic ionisation energies of transition metals' compounds (small oxides, carbonyls, Cp compounds and three monofluorides), ωB97M-V is off by a mean of 0.22 eV (2.9%), which passes the limit of 5% that was set beforehand, as do its trends. It had no case like this one, so this counts as unchecked.", "On 36 measured adiabatic electron affinities of transition metals' compounds (mostly oxides and carbonyls, with only two halides), ωB97M-V is off by a mean of 0.20 eV (9.8%), which passes the limit of 12% that was set beforehand, as do its trends. It had no case like this one, so this counts as unchecked.", "On 14 measured vertical detachment energies (two thirds of them of metal halides' closed-shell anions), ωB97M-V is off by a mean of 0.13 eV (2.7%), but that is too few to judge. It gave no value for 1 more. Its mean signed error is -2.0%, and its largest is 0.22 eV. Its differences between related molecules are 17% off, and 5 of the 5 that are clearly not zero have the right sign. The other methods' mean errors are PBE0-D3(BJ) 11.1% on 14, r²SCAN-D4 15.0% on 14, B2GP-PLYP-D3(BJ) 5.4% on 14, CCSD(T) 1.2% on 14.", "On 16 measured thresholds of dissociative ionisation (of halomethanes, three hydrides and three carbonyls), ωB97M-V is off by a mean of 0.25 eV (2.1%), which passes the limit of 3% that was set beforehand, as do its trends. It had no case like this one, so this counts as unchecked.", "Vertical affinities and the other thresholds have no check of their own."], "check_of_the_search": "120 of these molecules, of up to 25 atoms, were drawn at random and calculated again from other starts, with twice the search. Of 63 main-group ones, 59 kept their ionisation energies and adiabatic affinity within 0.05 eV (about 0.5% of an ionisation energy), and in 1 a value changed by over 0.2 eV or only one search found the ion. Of 57 with a transition metal, 54 kept their ionisation energies and adiabatic affinity within 0.05 eV (about 0.5% of an ionisation energy), and in none a value changed by over 0.2 eV or only one search found the ion.", "check_in_a_second_code": "Psi4 1.11 repeated ωB97M-V's single points for 56 small molecules drawn at random, from its own first guess and with no search for the electronic state. Of 99 adiabatic ionisation energies and affinities, 88 agree within 0.02 eV (about 0.2% of an ionisation energy, or 1% of an affinity), and 9 differ by over 0.1 eV. In 8 of those Psi4's total energies are the higher, as they would be if it stopped in a higher state. The median difference is 0.3 meV. ", "doubts": ["Some of these results are doubtful; see the notes after them."], "ionisation": {"vertical_ionisation_energy": {"eV": {"ωB97M-V": 7.44, "PBE0-D3(BJ)": 7.58, "r²SCAN-D4": 7.65, "B2GP-PLYP-D3(BJ)": 7.77, "CCSD(T)": 7.66}, "agreement": "They agree on its sign, and span 0.33 eV (4% of ωB97M-V's).", "of_which_eV": {"spin–orbit": 0.0}}, "adiabatic_ionisation_energy": {"eV": {"ωB97M-V": 6.67, "PBE0-D3(BJ)": 6.94, "r²SCAN-D4": 7.15, "B2GP-PLYP-D3(BJ)": 7.07, "CCSD(T)": 6.81}, "agreement": "They agree on its sign, and span 0.48 eV (7% of ωB97M-V's).", "of_which_eV": {"zero-point": -0.03, "spin–orbit": 0.0}}, "the_ion's_relaxation_from_the_neutral's_structure_in_ωB97M-V_eV": -0.75, "the_orbital_that_is_emptied_in_ωB97M-V": {"percent_on": {"Mo 4d": 74, "O 2p": 8, "P 3p": 6, "C 2p": 6}, "rms_radius_Å": 1.6, "without_that_electron_it_is_a": "quartet"}}, "attachment": {"vertical_electron_affinity": {"eV": {"ωB97M-V": 1.12, "PBE0-D3(BJ)": 1.16, "r²SCAN-D4": 1.2, "B2GP-PLYP-D3(BJ)": 1.21, "CCSD(T)": 1.32}, "agreement": "They agree on its sign, and span 0.20 eV (18% of ωB97M-V's).", "of_which_eV": {"spin–orbit": 0.02}}, "adiabatic_electron_affinity": {"eV": {"ωB97M-V": 1.37, "PBE0-D3(BJ)": 1.51, "r²SCAN-D4": 1.61, "B2GP-PLYP-D3(BJ)": 1.61, "CCSD(T)": 1.7}, "agreement": "They agree on its sign, and span 0.33 eV (24% of ωB97M-V's).", "of_which_eV": {"zero-point": 0.02, "spin–orbit": 0.01}}, "anion's_vertical_detachment_energy": {"eV": {"ωB97M-V": 1.57, "PBE0-D3(BJ)": 1.76, "r²SCAN-D4": 1.78, "B2GP-PLYP-D3(BJ)": 1.81, "CCSD(T)": 1.94}, "agreement": "They agree on its sign, and span 0.37 eV (24% of ωB97M-V's).", "of_which_eV": {"spin–orbit": -0.01}}, "the_ion's_relaxation_from_the_neutral's_structure_in_ωB97M-V_eV": -0.24, "the_extra_electron's_orbital_in_the_relaxed_anion_in_ωB97M-V": {"percent_on": {"Mo 5s": 56, "Mo 4d": 33, "beyond the free atoms' filled and partly filled shells": 8}, "rms_radius_Å": 2.1, "without_that_electron_it_is_a": "singlet"}}, "breaking": {"a_threshold_is": "The least energy that an electron has to bring, for two parts at rest in their lowest forms. An ion can appear later than that, since no barrier or rate of breaking is calculated, and attachment happens only at the molecule's resonances, which aren't calculated either. A negative threshold means that the step gives out energy. To break a bond into neutrals or an ion pair, an electron usually has to excite the molecule first, which can take several eV more than the energy given. Only the breaks that are listed were calculated, and another, such as one within a ligand or the loss of H2 or HX, may need less.", "breaks": [{"parts": [{"species": "Mo(PF3)", "name": "(trifluorophosphine)molybdenum", "spins": {"Mo(PF3)": "quintet", "Mo(PF3)⁺": "sextet", "Mo(PF3)⁻": "quartet"}, "in_ωB97M-V_eV": {"adiabatic ionisation energy": 6.04, "adiabatic electron affinity": 1.02}}, {"species": "CO", "name": "carbon monoxide", "spins": {"CO": "singlet", "CO⁺": "doublet"}, "in_ωB97M-V_eV": {"adiabatic ionisation energy": 14.21}, "notes": ["No form of CO⁻ was found that holds its electron and lies less than 1 eV above CO, in ωB97X-D3(BJ) and without zero-point energy."]}], "thresholds": [{"bond dissociation energy at 0 K": "Mo(CO)(PF3) → Mo(PF3) + CO", "eV": {"ωB97M-V": 1.68, "PBE0-D3(BJ)": 1.95, "r²SCAN-D4": 2.1, "B2GP-PLYP-D3(BJ)": 2.11, "CCSD(T)": 1.83}, "agreement": "They agree on its sign, and span 0.43 eV (26% of ωB97M-V's).", "of_which_eV": {"zero-point": -0.11, "spin–orbit": -0.03}}, {"dissociative ionisation": "e⁻ + Mo(CO)(PF3) → Mo(PF3)⁺ + CO + 2 e⁻", "eV": {"ωB97M-V": 7.73, "PBE0-D3(BJ)": 8.16, "r²SCAN-D4": 8.42, "B2GP-PLYP-D3(BJ)": 8.27, "CCSD(T)": 7.97}, "agreement": "They agree on its sign, and span 0.69 eV (9% of ωB97M-V's).", "of_which_eV": {"zero-point": -0.08, "spin–orbit": 0.0}, "dissociation_energy_of_Mo(CO)(PF3)⁺_into_these_in_ωB97M-V_eV": 1.05}, {"dissociative ionisation": "e⁻ + Mo(CO)(PF3) → Mo(PF3) + CO⁺ + 2 e⁻", "eV": {"ωB97M-V": 15.9, "PBE0-D3(BJ)": 15.93, "r²SCAN-D4": 15.93, "B2GP-PLYP-D3(BJ)": 16.14, "CCSD(T)": 15.83}, "agreement": "They agree on its sign, and span 0.31 eV (2% of ωB97M-V's).", "of_which_eV": {"zero-point": -0.1, "spin–orbit": -0.03}, "dissociation_energy_of_Mo(CO)(PF3)⁺_into_these_in_ωB97M-V_eV": 9.23}, {"dissociative attachment": "e⁻ + Mo(CO)(PF3) → Mo(PF3)⁻ + CO", "eV": {"ωB97M-V": 0.67, "PBE0-D3(BJ)": 1.1, "r²SCAN-D4": 1.22, "B2GP-PLYP-D3(BJ)": 1.23, "CCSD(T)": 0.71}, "agreement": "They agree on its sign, and span 0.56 eV (84% of ωB97M-V's).", "of_which_eV": {"zero-point": -0.12, "spin–orbit": -0.01}, "dissociation_energy_of_Mo(CO)(PF3)⁻_into_these_in_ωB97M-V_eV": 2.03}, {"ion pair": "e⁻ + Mo(CO)(PF3) → Mo(PF3)⁻ + CO⁺ + e⁻", "eV": {"ωB97M-V": 14.88, "PBE0-D3(BJ)": 15.07, "r²SCAN-D4": 15.06, "B2GP-PLYP-D3(BJ)": 15.25, "CCSD(T)": 14.71}, "agreement": "They agree on its sign, and span 0.54 eV (4% of ωB97M-V's).", "of_which_eV": {"zero-point": -0.12, "spin–orbit": -0.01}}]}, {"parts": [{"species": "Mo(CO)", "name": "carbonylmolybdenum", "spins": {"Mo(CO)": "quintet", "Mo(CO)⁺": "sextet", "Mo(CO)⁻": "quartet"}, "in_ωB97M-V_eV": {"adiabatic ionisation energy": 6.13, "adiabatic electron affinity": 0.87}}, {"species": "PF3", "name": "phosphorus trifluoride", "spins": {"PF3": "singlet", "PF3⁺": "doublet", "PF3⁻": "doublet"}, "in_ωB97M-V_eV": {"adiabatic ionisation energy": 11.4, "adiabatic electron affinity": -0.36}}], "thresholds": [{"bond dissociation energy at 0 K": "Mo(CO)(PF3) → Mo(CO) + PF3", "eV": {"ωB97M-V": 1.45, "PBE0-D3(BJ)": 1.56, "r²SCAN-D4": 1.64, "B2GP-PLYP-D3(BJ)": 1.95, "CCSD(T)": 1.6}, "agreement": "They agree on its sign, and span 0.50 eV (34% of ωB97M-V's).", "of_which_eV": {"zero-point": -0.08, "spin–orbit": 0.0}}, {"dissociative ionisation": "e⁻ + Mo(CO)(PF3) → Mo(CO)⁺ + PF3 + 2 e⁻", "eV": {"ωB97M-V": 7.58, "PBE0-D3(BJ)": 8.03, "r²SCAN-D4": 8.27, "B2GP-PLYP-D3(BJ)": 8.17, "CCSD(T)": 7.88}, "agreement": "They agree on its sign, and span 0.69 eV (9% of ωB97M-V's).", "of_which_eV": {"zero-point": -0.08, "spin–orbit": 0.0}, "dissociation_energy_of_Mo(CO)(PF3)⁺_into_these_in_ωB97M-V_eV": 0.91}, {"dissociative ionisation": "e⁻ + Mo(CO)(PF3) → Mo(CO) + PF3⁺ + 2 e⁻", "eV": {"ωB97M-V": 12.85, "PBE0-D3(BJ)": 12.74, "r²SCAN-D4": 12.66, "B2GP-PLYP-D3(BJ)": 13.2, "CCSD(T)": 12.93}, "agreement": "They agree on its sign, and span 0.54 eV (4% of ωB97M-V's).", "of_which_eV": {"zero-point": -0.04, "spin–orbit": 0.0}, "dissociation_energy_of_Mo(CO)(PF3)⁺_into_these_in_ωB97M-V_eV": 6.18}, {"dissociative attachment": "e⁻ + Mo(CO)(PF3) → Mo(CO)⁻ + PF3", "eV": {"ωB97M-V": 0.58, "PBE0-D3(BJ)": 0.82, "r²SCAN-D4": 0.88, "B2GP-PLYP-D3(BJ)": 1.17, "CCSD(T)": 0.57}, "agreement": "They agree on its sign, and span 0.60 eV (103% of ωB97M-V's).", "of_which_eV": {"zero-point": -0.08, "spin–orbit": 0.0}, "dissociation_energy_of_Mo(CO)(PF3)⁻_into_these_in_ωB97M-V_eV": 1.94}, {"dissociative attachment": "e⁻ + Mo(CO)(PF3) → Mo(CO) + PF3⁻", "eV": {"ωB97M-V": 1.82, "PBE0-D3(BJ)": 1.77, "r²SCAN-D4": 1.8, "B2GP-PLYP-D3(BJ)": 2.29, "CCSD(T)": 2.04}, "agreement": "They agree on its sign, and span 0.52 eV (29% of ωB97M-V's).", "of_which_eV": {"zero-point": -0.16, "spin–orbit": 0.0}, "dissociation_energy_of_Mo(CO)(PF3)⁻_into_these_in_ωB97M-V_eV": 3.18}, {"ion pair": "e⁻ + Mo(CO)(PF3) → Mo(CO)⁺ + PF3⁻ + e⁻", "eV": {"ωB97M-V": 7.94, "PBE0-D3(BJ)": 8.23, "r²SCAN-D4": 8.44, "B2GP-PLYP-D3(BJ)": 8.51, "CCSD(T)": 8.32}, "agreement": "They agree on its sign, and span 0.57 eV (7% of ωB97M-V's).", "of_which_eV": {"zero-point": -0.16, "spin–orbit": 0.0}}]}], "notes": ["In ωB97M-V the lowest dissociative ionisation here is e⁻ + Mo(CO)(PF3) → Mo(CO)⁺ + PF3 + 2 e⁻, at 7.58 eV. It's the lowest in the other methods too.", "In ωB97M-V the lowest dissociative attachment here is e⁻ + Mo(CO)(PF3) → Mo(CO)⁻ + PF3, at 0.58 eV. It's the lowest in the other methods too."]}, "structures": [{"species": "Mo(CO)(PF3)", "spin": "triplet", "⟨S²⟩_in_ωB97M-V": 2.01, "spins_relaxed": ["singlet", "triplet", "quintet"], "electronic_energies_of_other_low_spins_over_this_one_eV": {"singlet": {"ωB97M-V": 0.09, "PBE0-D3(BJ)": 0.13, "r²SCAN-D4": 0.09, "B2GP-PLYP-D3(BJ)": 0.09, "note": "This is a mixture of spins (⟨S²⟩ is 0.30 in ωB97M-V), so the pure singlet's gap may differ much."}}, "starts_relaxed": {"by the learned potential": 78, "by DFT": 20}, "in_ωB97X-D3(BJ)": {"parts": [{"part": "Mo", "count": 1, "Hirshfeld_charge_e": 0.34, "Hirshfeld_spin": 1.83}, {"part": "CO", "count": 1, "distances_Å": {"Mo–C": 1.909}, "Hirshfeld_charge_e": -0.22, "Hirshfeld_spin": 0.09}, {"part": "PF3", "count": 1, "distances_Å": {"Mo–P": 2.202}, "Hirshfeld_charge_e": -0.13, "Hirshfeld_spin": 0.08}], "angles_degrees": {"C–Mo–P": [79]}, "zero_point_energy_eV": 0.507, "harmonic_wavenumbers_cm⁻¹": "12 138 171 234 306 364 376 406 483 528 594 837 850 884 2003", "atoms_Å": "Mo 0.000 0.000 0.000; C 0.377 1.803 -0.501; O 0.623 2.890 -0.804; F 3.054 1.185 -0.577; P 2.200 -0.041 -0.094; F 2.930 -1.117 -0.997; F 3.034 -0.317 1.222"}}, {"species": "Mo(CO)(PF3)⁺", "spin": "sextet", "⟨S²⟩_in_ωB97M-V": 8.76, "spins_relaxed": ["doublet", "quartet", "sextet"], "electronic_energies_of_other_low_spins_over_this_one_eV": {"quartet": {"ωB97M-V": 0.13, "PBE0-D3(BJ)": 0.06, "r²SCAN-D4": 0.01, "B2GP-PLYP-D3(BJ)": 0.11}, "doublet": {"ωB97M-V": 0.63, "PBE0-D3(BJ)": 0.58, "r²SCAN-D4": 0.4, "B2GP-PLYP-D3(BJ)": 0.58, "note": "This is a mixture of spins (⟨S²⟩ is 1.14 in ωB97M-V), so the pure doublet's gap may differ much."}}, "starts_relaxed": {"by the learned potential": 60, "by DFT": 19}, "in_ωB97X-D3(BJ)": {"parts": [{"part": "Mo", "count": 1, "Hirshfeld_charge_e": 0.51, "Hirshfeld_spin": 4.63}, {"part": "CO", "count": 1, "distances_Å": {"Mo–C": 2.261}, "Hirshfeld_charge_e": 0.2, "Hirshfeld_spin": 0.2}, {"part": "PF3", "count": 1, "distances_Å": {"Mo–P": 2.575}, "Hirshfeld_charge_e": 0.29, "Hirshfeld_spin": 0.18}], "angles_degrees": {"C–Mo–P": [179]}, "zero_point_energy_eV": 0.48, "harmonic_wavenumbers_cm⁻¹": "27 31 125 128 173 263 275 276 355 356 505 947 986 987 2305", "atoms_Å": "Mo 0.000 0.000 0.000; C -1.706 1.452 -0.307; O -2.547 2.172 -0.458; F 3.360 -1.093 0.086; P 1.951 -1.639 0.370; F 1.933 -2.925 -0.472; F 2.106 -2.194 1.795"}}, {"species": "Mo(CO)(PF3)⁻", "spin": "doublet", "⟨S²⟩_in_ωB97M-V": 0.77, "spins_relaxed": ["doublet", "quartet", "sextet"], "electronic_energies_of_other_low_spins_over_this_one_eV": {"quartet": {"ωB97M-V": 0.23, "PBE0-D3(BJ)": 0.21, "r²SCAN-D4": 0.25, "B2GP-PLYP-D3(BJ)": 0.35}}, "starts_relaxed": {"by the learned potential": 60, "by DFT": 15}, "in_ωB97X-D3(BJ)": {"parts": [{"part": "Mo", "count": 1, "Hirshfeld_charge_e": -0.12, "Hirshfeld_spin": 1.04}, {"part": "CO", "count": 1, "distances_Å": {"Mo–C": 1.861}, "Hirshfeld_charge_e": -0.45, "Hirshfeld_spin": -0.04}, {"part": "PF3", "count": 1, "distances_Å": {"Mo–P": 2.144}, "Hirshfeld_charge_e": -0.43, "Hirshfeld_spin": 0.0}], "angles_degrees": {"C–Mo–P": [82]}, "zero_point_energy_eV": 0.487, "harmonic_wavenumbers_cm⁻¹": "38 90 195 226 324 347 381 424 539 547 616 731 739 816 1835", "atoms_Å": "Mo 0.000 0.000 0.000; C 1.040 -0.357 1.501; O 1.707 -0.589 2.450; F 1.683 -1.210 -2.610; P 1.623 -0.975 -1.006; F 3.144 -0.441 -0.935; F 2.075 -2.489 -0.675"}}], "notes_on_the_results": {"doubts": ["ωB97M-V is 0.38 eV from CCSD(T) for e⁻ + Mo(CO)(PF3) → Mo(CO)⁺ + PF3⁻ + e⁻ (and over 0.35 eV for the anion's vertical detachment energy), so the main value is unsure.", "CCSD(T) is unsure, since its triples move it by 0.78 eV for e⁻ + Mo(CO)(PF3) → Mo(PF3)⁺ + CO + 2 e⁻ (and over 0.6 eV for the adiabatic ionisation energy and 2 more thresholds).", "The singlet of Mo(CO)(PF3) lies too close to its triplet to be sure of its spin.", "The quartet of Mo(CO)(PF3)⁺ lies too close to its sextet to be sure of its spin.", "The septet of Mo(PF3) lies too close to its quintet to be sure of its spin.", "The methods disagree on the spin of Mo(PF3)⁻: the sextet is lower in PBE0-D3(BJ) and r²SCAN-D4, by up to 0.21 eV. The relaxed Mo(PF3)⁻ is taken as the quartet in every method.", "In ωB97M-V, Mo(PF3)⁻ is a mixture of spins (⟨S²⟩ is 4.37, against 3.75 for a pure quartet), and no energy is corrected for that.", "The methods disagree on the spin of Mo(CO)⁻: the doublet is lower in B2GP-PLYP-D3(BJ), by up to 0.11 eV. The relaxed Mo(CO)⁻ is taken as the quartet in every method.", "In ωB97M-V, Mo(CO)⁻ is a mixture of spins (⟨S²⟩ is 4.20, against 3.75 for a pure quartet), and no energy is corrected for that.", "In ωB97M-V, Mo(CO)(PF3)⁻ at the neutral's structure is a mixture of spins (⟨S²⟩ is 1.55, against 0.75 for a pure doublet), and no energy is corrected for that.", "In the reference determinant of CCSD(T), Mo(CO)(PF3) at the anion's structure is a mixture of spins (⟨S²⟩ is 0.62, against 0.00 for a pure singlet), which makes CCSD(T) less sure."]}, "run_times": ["search over shapes, conformers and spins, with the learned potential OrbMol-v2, 3 runs (3 to 7 atoms): 14 to 35 s each on 4 vCPUs (AMD EPYC, Intel Xeon).", "ωB97X-D3(BJ) relaxations of a neutral species, with its vibrations, and its single points in four functionals and with spin–orbit coupling, and its ions at that structure, its Hartree–Fock orbitals and its dipole in small fields, in PySCF (7 atoms): 2,476 s on 8 vCPUs (AMD EPYC).", "CCSD(T) in a quadruple-zeta basis, in PySCF, 6 runs (7 atoms): 1,665 to 3,841 s each on 32 vCPUs (AMD EPYC, Intel Xeon).", "search over the ions' shapes, conformers and spins, with the learned potential OrbMol-v2, 4 runs (3 to 7 atoms): 19 to 58 s each on 4 vCPUs (AMD EPYC).", "ωB97X-D3(BJ) relaxations of a cation, with its vibrations, and its single points in four functionals and with spin–orbit coupling, in PySCF (7 atoms): 1,969 s on 8 vCPUs (Intel Xeon).", "ωB97X-D3(BJ) relaxations of an anion, with its vibrations, and its single points in four functionals and with spin–orbit coupling, in PySCF (7 atoms): 2,857 s on 8 vCPUs (Intel Xeon).", "ωB97X-D3(BJ) relaxations of a neutral species, with its vibrations, and its single points in four functionals and with spin–orbit coupling, and its ions at that structure, its Hartree–Fock orbitals and its dipole in small fields, in PySCF, 4 runs (2 to 5 atoms): 21 to 2,118 s each on 4 vCPUs (AMD EPYC).", "CCSD(T) in a quadruple-zeta basis, in PySCF, 6 runs (5 atoms): 741 to 1,880 s each on 16 vCPUs (AMD EPYC, Intel Xeon).", "ωB97X-D3(BJ) relaxations of a cation, with its vibrations, and its single points in four functionals and with spin–orbit coupling, in PySCF, 4 runs (2 to 5 atoms): 26 to 540 s each on 4 vCPUs (AMD EPYC).", "ωB97X-D3(BJ) relaxations of an anion, with its vibrations, and its single points in four functionals and with spin–orbit coupling, in PySCF, 3 runs (3 to 5 atoms): 226 to 1,591 s each on 4 vCPUs (AMD EPYC).", "CCSD(T) in a quadruple-zeta basis, in PySCF, 2 runs (2 atoms): 7 to 11 s each on 4 vCPUs (AMD EPYC).", "ωB97X-D3(BJ) relaxations of an anion, in PySCF (2 atoms): 14 s on 4 vCPUs (AMD EPYC).", "CCSD(T) in a quadruple-zeta basis, in PySCF, 6 runs (3 to 4 atoms): 95 to 327 s each on 8 vCPUs (AMD EPYC, Intel Xeon)."]}